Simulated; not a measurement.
{"formula": "BaCu2ZrSe4", "space_group": "I222", "property": "spin–orbit splittings at the band edges", "method": {"name": "r²SCAN with spin–orbit coupling", "program": "dft", "known_error": "In our tests on 11 semiconductors with no atom heavier than tellurium, r²SCAN's split-off energies were typically 5% under the measured ones (in Carrier and Wei, arXiv:cond-mat/0403409), while its gaps are usually too narrow, and its spin splittings have had only one test against measurement (Sakano et al., arXiv:1205.3005)."}, "notes": ["The bands, and so the gap, were made self-consistent with spin–orbit coupling, with no atom moved.", "Coordinates of k are in the reciprocal axes of the conventional cell.", "The remaining notes are on the crystal's structure and ground state.", "r²SCAN+rVV10 puts Cu's and Ag's filled d levels too high, so such a compound's gap is typically 0.6 to 1.1 eV too narrow, and can close."], "values": {"r²SCAN_gap_without_the_coupling_eV": 1.2, "r²SCAN_gap_with_the_coupling_eV": 1.19, "valence_top_at": "zone-boundary point k = (0, 0, 1)", "conduction_bottom_at": "near k = (0.67, 0, 0)", "valence_spin_splitting_meV": 0, "valence_spin_splitting_coefficient_α_eV_Å": "under 0.05", "conduction_spin_splitting_meV": 32}, "structure": {"cell": {"a": 6.406, "b": 7.742, "c": 8.536}, "sites": [["Ba", "2a", 0, 0, 0], ["Cu", "4j", 0, 0.5, 0.1436], ["Zr", "2c", 0, 0, 0.5], ["Se", "8k", 0.2242, 0.1869, 0.3208]], "relaxed_in": "r²SCAN+rVV10", "starting_structure": "a calculated one from the Alexandria database"}, "ground_state": {"method": "r²SCAN+rVV10", "program": "dft", "energy_above_hull_meV_per_atom": 136, "magnetic_order": "none"}, "notes_on_the_results": {"notes": ["Without the coupling, neither edge is a threefold level that lies clear of the other bands, so no split-off energy is given.", "Spins at the valence edge: the band's two branches lie within 1 meV of each other. Near the zone-boundary point k = (0, 0, 1) they have no splitting that is linear in k, or one with a coefficient under 0.05 eV Å. The fit gives about 0.048, which is too small to be resolved here.", "Spins at the conduction edge: the band's two branches lie 32 meV apart, with their spins along [1 0 0]. The edge is a valley away from the k-points at which time reversal makes them meet, so it has no linear coefficient. Of such points the band comes nearest to the edge at the zone-boundary point k = (0, 0.5, 0.5), 164 meV higher, near which its branches part by 2αk, with α of 0.09 eV Å roughly along [0 2 1] and next to nothing across it.", "The remaining notes are on the crystal's structure and ground state.", "The crystal lies 136 meV per atom above another structure of this formula, one from our own calculations in space group C2/m."]}, "run_times": {"this_property": ["r²SCAN single point, 2 runs (8 atoms): 4 s (45 k-points) and 16 s (192 k-points) on 4 vCPUs (AMD EPYC).", "r²SCAN single point with band energies, 3 runs (8 atoms, 45 k-points): from 13 s (bands at 15 k-points) to 21 s (bands at 52 k-points) on 4 vCPUs (AMD EPYC), summing to 49 s.", "r²SCAN+SOC single point with band energies (8 atoms, 45 k-points, with a search for the band edges over many further k-points): 33 s on 16 vCPUs (AMD EPYC).", "Together these used 13 vCPU-minutes."]}}